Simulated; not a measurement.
{"formula": "Nb2O5", "space_group": "P1", "property": "point defect", "of": {"defect": "F on O's site", "site": ["O", "1a", 0.8555, 0.3051, 0.4093]}, "method": {"name": "DD-RSH-CAM supercell at one k-point, with the atoms held where r²SCAN left them after a search in PBEsol, and corrected for its size", "program": "VASP 6.6.1, with our DFT code for the band gap and the permittivities, and pydefect 0.10.1 for the correction", "known_error": "Seventeen donors' levels were 0.19 eV from measured ones on average, but the six deeper than 0.1 eV were 0.4 off and the worst 1.7."}, "notes": ["Only the nearest neighbours are listed, so longer bonds may be left out.", "The remaining notes are on the crystal's structure and ground state.", "The gap in r²SCAN is typically 20 to 30% too narrow, by our tests."], "caution": "Some of these results are doubtful; see the notes after them.", "values": {"host_band_gap_eV": 4.03, "stable_charges": [1, 0], "further_charges_may_be_stable": true, "transition_levels": [{"charges": "+1/0", "above_valence_band_eV": 3.25, "below_conduction_band_eV": 0.78}]}, "structure": {"cell": {"a": 3.809, "b": 14.487, "c": 15.202, "alpha": 104.89, "beta": 97.24, "gamma": 97.51}, "sites": [["Nb", "1a", 0, 0, 0], ["Nb", "1a", 0.008, 0.8072, 0.262], ["Nb", "1a", 0.0754, 0.6235, 0.5349], ["Nb", "1a", 0.1689, 0.0757, 0.2613], ["Nb", "1a", 0.2097, 0.8895, 0.5351], ["Nb", "1a", 0.3432, 0.1587, 0.5313], ["Nb", "1a", 0.423, 0.1159, 0.7341], ["Nb", "1a", 0.5553, 0.3851, 0.7303], ["Nb", "1a", 0.6019, 0.1988, 0.0042], ["Nb", "1a", 0.688, 0.651, 0.7304], ["Nb", "1a", 0.7101, 0.4674, 0.0036], ["Nb", "1a", 0.768, 0.2745, 0.2655], ["Nb", "1a", 0.8255, 0.9214, 0.733], ["Nb", "1a", 0.8357, 0.7285, -0.0005], ["Nb", "1a", 0.928, 0.5461, 0.266], ["Nb", "1a", 0.9405, 0.3532, 0.5325], ["O", "1a", 0.0117, 0.481, 0.5476], ["O", "1a", 0.0267, 0.3696, 0.6881], ["O", "1a", 0.0755, 0.1592, 0.9925], ["O", "1a", 0.0913, 0.0523, 0.1314], ["O", "1a", 0.1092, 0.9524, 0.2643], ["O", "1a", 0.1387, 0.871, 0.4155], ["O", "1a", 0.1511, 0.7612, 0.5462], ["O", "1a", 0.1703, 0.6519, 0.6942], ["O", "1a", 0.2131, 0.4517, 0.9858], ["O", "1a", 0.2555, 0.2392, 0.2746], ["O", "1a", 0.2619, 0.1178, 0.4089], ["O", "1a", 0.3082, 0.0476, 0.5731], ["O", "1a", 0.3274, 0.9517, 0.7067], ["O", "1a", 0.3563, 0.7397, 0.9881], ["O", "1a", 0.4061, 0.5345, 0.2771], ["O", "1a", 0.4386, 0.3228, 0.5587], ["O", "1a", 0.4579, 0.227, 0.6925], ["O", "1a", 0.5049, 0.1567, 0.8565], ["O", "1a", 0.5127, 0.0353, 0.9908], ["O", "1a", 0.5456, 0.8228, 0.2799], ["O", "1a", 0.5936, 0.6226, 0.571], ["O", "1a", 0.614, 0.5133, 0.7192], ["O", "1a", 0.6228, 0.4037, 0.85], ["O", "1a", 0.6622, 0.3221, 1.0011], ["O", "1a", 0.677, 0.2222, 0.134], ["O", "1a", 0.6936, 0.1153, 0.273], ["O", "1a", 0.7388, 0.905, 0.5773], ["O", "1a", 0.7534, 0.7935, 0.7177], ["O", "1a", 0.7692, 0.695, 0.8523], ["O", "1a", 0.7851, 0.5934, 0.9846], ["O", "1a", 0.8139, 0.5069, 0.1333], ["O", "1a", 0.8325, 0.3995, 0.2702], ["O", "1a", 0.8555, 0.3051, 0.4093], ["O", "1a", 0.869, 0.1975, 0.5442], ["O", "1a", 0.8972, 0.0771, 0.7213], ["O", "1a", 0.9118, 0.9694, 0.8561], ["O", "1a", 0.9329, 0.8749, 0.9952], ["O", "1a", 0.9397, 0.7677, 0.1322], ["O", "1a", 0.9814, 0.6812, 0.2809], ["O", "1a", 0.9927, 0.5796, 0.4129]], "relaxed_in": "r²SCAN", "starting_structure": "a calculated one from the Materials Project"}, "ground_state": {"method": "r²SCAN", "program": "our DFT code", "energy_above_hull_meV_per_atom": 0, "magnetic_order": "none"}, "notes_on_the_results": {"notes": ["Charges from +1 to −1 were calculated, in a supercell of 168 atoms whose images lie 11.4 Å apart. There, at one mean-value k-point, away from Γ, VASP relaxed twelve defect structures with PBEsol, and then, with r²SCAN, the best at each charge that the defect held. A relaxation stops, often at its first step in the second functional, once it is predicted to gain under 4 meV more in the first or 8 meV in the second, and that gain is counted. One that runs out of steps may have up to 50 meV left. The size correction (after Kumagai and Oba) uses a static permittivity of 25 to 42 by axis. Of three sites it is on the one that is lowest at a charge of +1, by 0.08 and 1.34 eV in PBEsol. Its other charges were started only there, and on another site its levels may differ. Of the 40 sites that O has, only three were calculated.", "VASP then ran DD-RSH-CAM on two of the defect's structures and on the perfect cell, with the atoms held. Those are the states that were stable in r²SCAN or might become so, and the hybrid hasn't tested any other charge. The valence-band top is the perfect cell's highest level, moved by r²SCAN's step from its k-point to the true top, and the gap of 4.0 eV is DD-RSH-CAM's by our DFT code. DD-RSH-CAM's share of exact exchange falls from 100% at short range to 21% at long range, which is the inverse of the crystal's electronic permittivity, and is half way between at 0.4 Å. Where a band edge is made of d levels whose shell isn't full, DD-RSH-CAM's gap can be far too wide: by 1 to 3 eV in the monoxides from MnO to NiO (Liu et al., 2020, J. Phys.: Condens. Matter 32, 015502). In our tests it is 0.7 eV too wide in TiO₂, whose shell is empty, and in LiCoO₂, whose cobalt has no moment, it is 6.5 eV where HSE06 gives 4.2.", "As the Fermi level rises through the gap, the defect's charge goes from +1 to 0. (+1/0) lies 3.25 eV above the valence-band top and 0.78 eV below the conduction-band bottom. No negative state was found to be stable in the gap (but no starting structure put a second electron into the first one's distortion).", "Counting from the valence-band top, the study from r²SCAN's energies, in HSE06's gap of 3.0 eV, has (+1/0) at 2.59 eV. That puts (+1/0) 0.46 eV below HSE06's conduction-band bottom. That study's energy at a charge of 0 isn't plain r²SCAN's, whose self-interaction tends to spread a carrier. The trapped electron's energy is taken from its orbital, as calculated in the same structure without that carrier.", "At a charge of +1, it has 2 Nb at 1.97 to 2.23 Å, where O had 2 Nb at 1.79 to 2.09 Å. At a charge of 0, with one unpaired electron and 83% of the atoms' spin on one Nb, it has 2 Nb at 2.04 to 2.14 Å, where O had 2 Nb at 1.79 to 2.09 Å.", "At a charge of +1, DD-RSH-CAM leaves a force of 0.8 eV/Å, net of any in the perfect cell, on an atom, so that state might gain up to some tenths of an eV by relaxing. With self-interaction taken out, the study in r²SCAN traps an electron 0.46 eV from the conduction-band bottom, at a charge of 0. Methods can differ by half an eV or more on such a carrier, even on one structure.", "At a charge of −1 the extra electrons spread widely from each of the search's usual starting structures that settled in PBEsol, whose conduction band lies too low. So four distorted starting structures were relaxed again at a k-point where that band lies 0.38 eV higher. None gave a settled structure with those electrons localised in the gap. A DX centre isn't ruled out.", "Another form of this crystal is 4 meV per atom lower, so this one may be unstable to a distortion that this supercell can't hold."]}, "run_times": {"this_property": ["Our DFT code, r²SCAN DFPT permittivity and Born charges with their ground state (56 atoms, 24 k-points, further k-points of its own for the field's response): 3.9 min on 16 vCPUs (Intel Xeon).", "Our DFT code, RPA@r²SCAN dielectric matrix at one q-point with its ground state (56 atoms, 2 k-points, 3,306 empty bands, 100 eV screening cutoff): 7.2 min on 16 vCPUs (Intel Xeon).", "Our DFT code, DD-RSH-CAM single point (56 atoms, 10 k-points): 7.9 min on 32 vCPUs (Intel Xeon).", "Our DFT code, DD-RSH-CAM's screened stand-in single point with band energies (56 atoms, 10 k-points, bands at 3 k-points): 15 min on 32 vCPUs (Intel Xeon).", "Our DFT code, r²SCAN single point, 2 runs (56 atoms): 33 s (16 k-points) and 87 s (56 k-points) on 16 vCPUs (Intel Xeon).", "Our DFT code, HSE06 single point with band energies (56 atoms, 10 k-points, bands at 3 k-points): 11 min on 32 vCPUs (Intel Xeon).", "Our DFT code, r²SCAN single point with band energies (56 atoms, 24 k-points, bands at 4 k-points): 13 s on 16 vCPUs (AMD EPYC).", "Our DFT code, r²SCAN DFPT Γ-point phonons, permittivity and Born charges with their ground state (56 atoms, 24 k-points, further k-points of its own for the field's response): 20 min on 16 vCPUs (AMD EPYC).", "pydefect, finite-size charge corrections, 16 runs: 2 to 8 s each on 4 vCPUs, summing to 61 s.", "Its runs, timed or not, include those on the perfect crystal, and the semilocal search for the defect's structures."]}}